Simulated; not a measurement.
{"material": "amorphous SiO₂/largely crystalline HfO₂ with an oxide layer of 75% Ho and 25% Ba", "family": "dipole layers between amorphous silica and largely crystalline hafnia", "design": {"dopant": "Ba", "codopant": "Ho", "share": 75}, "added_cations_1e14_per_cm2": {"Ba": 1.81, "Ho": 5.44}, "method": "Learned potentials made this structure. NEP89 quenched the two films, and PET-MAD relaxed them, and then, with every mass set to 25 u, melted the middle of the stack at 5000 K, held it at 3200 K for 4.5 ps, cooled it to 1400 K in 9 ps and then to 100 K, and relaxed it. r²SCAN in our DFT code at 500 eV (PAW, Γ point, dipole correction) then relaxed it for up to 12 steps, towards 0.12 eV/Å. Atoms tagged 0 stayed where the potentials put them, and those tagged 2 moved as one body. The undoped stacks' and crystalline oxides' values were calculated beforehand in our DFT code, with the same PAW files. A threshold shift is the vacuum step of a blank, which is the same stack with a layer of HfO₂, less this stack's. The learned potential is poor for open 4f shells, so it melted Y in place of Ho, and only the DFT relaxation tells the two apart. There Ho is trivalent, with its 4f electrons held in the core, so their levels are left out of the gap.", "check_against_measurements": "This method missed its check: for six elements, differences between mean shifts were 0.32 V off, where 0.25 was allowed and predicting no change gives 0.44. That supports a large change's direction, and not its size. The other quantities are unchecked. No measured shift was compared for Ba. No measured shift was compared for Ho.", "limits": "There is no silicon channel, gate metal or fixed charge, and the layer was put at the interface by hand. The potentials have no explicit long-range electrostatics. PET-MAD's energies favour large dipoles more than r²SCAN's do, so it probably exaggerates differences between layers. The slab's free faces can set its gap. The melt's height is fixed by an assumed volume for each oxide, which the added thickness mostly repeats.", "note": "This is one small glass. Its step scatters from glass to glass by 0.6 to 1.2 V, depending on the layer, so only the mean of many is a prediction. A state's shares are as our DFT code divides it among the atoms, and another division would give other shares.", "caution": "Some of these results are doubtful; see the notes after them.", "zero_of_the_shifts": "The blank only adds HfO₂ to HfO₂, which should shift nothing, yet its vacuum step lies 0.26 ± 0.05 V from that of the stack with no layer, for an unknown cause. So the zero of these shifts is unsure by about that much, and those from the blank were mostly more negative than the measured ones.", "threshold_shift_of_all_cells_V": {"mean": -0.553, "standard_error": 0.078, "cells": 128, "mean_from_the_stack_with_no_layer": -0.289}, "r2SCAN": {"vacuum_step_hafnia_less_silica_eV": -3.058, "slab_gap_eV": 2.814, "highest_filled_state_shares": {"O": 0.96, "Si": 0.04, "Hf": 0.0, "Ba": 0.0, "Ho": 0.0}, "lowest_empty_state_shares": {"O": 0.4, "Si": 0.0, "Hf": 0.59, "Ba": 0.0, "Ho": 0.0}, "threshold_shift_V": 1.356, "largest_force_left_eV_per_angstrom": 0.1, "dopants": {"Ba": {"effective_coordination_number": 7.13, "oxygen_bond_angstrom": 2.823, "share_of_its_oxygens_on_Si": 0.53, "share_of_its_oxygens_on_Hf": 0.53}, "Ho": {"effective_coordination_number": 5.21, "oxygen_bond_angstrom": 2.26, "share_of_its_oxygens_on_Si": 0.3, "share_of_its_oxygens_on_Hf": 0.7}}, "Si_O_Si_bridges": 46, "oxygens_on_one_Si": 6, "O_O_bonds": 0}, "structure_from_the_learned_potentials": {"cell_angstrom": [10.5, 10.5, 29.0], "elements": "O O O O O Si Si Si Si O Si Si O O O O O O O O Si Si O O Si Si O O O O Si O O Si Si O O Si O O Si Si Si Si O Si O O O O O O Si Si O O O Si O O O O O Si O O O O O Si O O Hf O Hf Hf Hf Hf O O O O O O O O O O O Hf O O O O O O O O O O O O O O Hf Hf Hf O O O O O Hf Hf Hf O O O O O Hf Hf Hf Hf Hf Hf O Hf O Hf Hf O O O O O Hf Hf O O Hf O O O O O O Ba Ho Ho Ho O O O O O O O Ho Ho O Ba Ho", "tags": "0110100111100100111001010110001111000011111110111000011100000000001110012211112111212112212221211212122112122121212112121221222211221111212221121111111111111111111", "positions_angstrom": [[1.5, 6.109, 8.528], [10.243, 1.91, 11.779], [9.822, 10.004, 11.936], [9.453, 1.032, 5.201], [10.26, 7.623, 13.065], [4.208, 8.184, 6.206], [9.647, 2.476, 5.996], [10.12, 8.311, 11.598], [2.951, 8.821, 11.774], [3.661, 9.302, 10.391], [8.015, 4.651, 9.477], [3.072, 6.487, 8.394], [7.533, 4.379, 7.897], [10.459, 4.274, 12.882], [8.498, 3.562, 5.582], [2.8, 2.696, 7.52], [2.191, 1.479, 9.827], [1.144, 3.782, 10.595], [5.885, 7.44, 11.557], [9.347, 2.106, 7.559], [7.524, 4.675, 6.311], [10.243, 3.571, 11.436], [7.769, 8.031, 7.639], [3.865, 3.316, 10.379], [6.704, 9.218, 7.669], [10.466, 6.559, 8.837], [8.375, 8.171, 11.532], [3.265, 4.152, 5.436], [8.193, 6.123, 5.926], [9.105, 8.671, 5.399], [2.405, 2.774, 10.818], [7.78, 1.088, 12.125], [9.049, 0.641, 9.717], [6.157, 1.202, 12.285], [9.963, 10.041, 5.712], [0.976, 9.902, 5.193], [5.645, 8.907, 6.484], [2.952, 1.328, 8.384], [5.705, 2.77, 12.296], [2.37, 2.388, 12.401], [7.438, 6.847, 11.52], [4.526, 6.603, 11.293], [9.13, 0.813, 11.292], [5.297, 3.755, 11.017], [9.564, 5.267, 8.997], [2.338, 2.895, 5.963], [9.055, 4.31, 15.776], [3.849, 6.536, 9.838], [7.516, 6.078, 10.121], [3.351, 7.867, 7.559], [0.69, 3.065, 5.831], [9.98, 10.101, 7.334], [4.397, 5.188, 6.074], [4.887, 10.169, 9.782], [5.92, 9.159, 9.091], [4.218, 2.062, 18.675], [5.934, 4.643, 5.871], [2.359, 10.478, 5.808], [3.961, 5.355, 7.642], [3.424, 9.337, 5.386], [2.252, 0.192, 7.44], [2.692, 1.472, 5.213], [4.458, 0.77, 8.648], [8.807, 7.499, 6.532], [10.143, 7.243, 7.396], [4.354, 6.725, 5.459], [10.428, 7.56, 10.145], [8.851, 3.695, 10.65], [6.487, 3.835, 10.004], [9.003, 0.622, 8.116], [7.481, 0.161, 7.686], [3.402, 7.326, 12.228], [3.893, 5.014, 23.378], [5.043, 3.263, 23.803], [7.546, 8.595, 19.715], [3.223, 2.369, 16.643], [0.096, 8.815, 19.011], [1.337, 10.165, 16.196], [10.293, 3.272, 23.807], [1.373, 10.101, 20.14], [1.856, 1.018, 17.75], [1.644, 3.145, 20.102], [2.601, 3.27, 23.754], [9.224, 3.016, 18.769], [5.364, 5.014, 21.989], [6.773, 3.347, 20.099], [6.718, 6.781, 20.218], [5.363, 8.516, 21.987], [10.29, 10.272, 23.802], [4.323, 10.103, 14.786], [7.848, 10.27, 23.753], [7.89, 8.52, 21.795], [5.364, 1.517, 21.984], [9.13, 7.437, 19.213], [2.598, 10.267, 23.75], [7.043, 1.359, 18.0], [2.619, 0.988, 15.048], [2.642, 1.522, 21.795], [9.076, 10.139, 19.546], [2.641, 8.521, 21.79], [3.848, 3.56, 15.215], [5.04, 10.266, 23.8], [5.038, 6.764, 23.802], [4.858, 5.108, 11.885], [6.395, 7.302, 16.609], [1.229, 10.272, 22.277], [2.572, 1.261, 19.622], [7.892, 5.018, 21.798], [10.289, 6.769, 23.803], [5.71, 8.82, 15.397], [7.847, 6.773, 23.753], [6.576, 10.418, 20.17], [6.482, 3.266, 22.278], [5.447, 0.272, 18.282], [1.232, 3.273, 22.279], [6.319, 8.796, 18.087], [0.354, 5.191, 18.312], [7.893, 1.522, 21.796], [3.905, 10.05, 19.485], [7.85, 3.27, 23.754], [2.001, 5.049, 19.473], [3.891, 8.515, 23.376], [9.141, 8.519, 23.381], [10.235, 3.712, 17.123], [6.478, 6.766, 22.278], [9.144, 5.019, 23.382], [2.597, 6.771, 23.746], [3.896, 1.516, 23.378], [3.82, 6.356, 19.483], [8.067, 1.59, 19.616], [6.48, 10.268, 22.277], [0.113, 8.521, 21.991], [4.628, 0.726, 16.502], [7.935, 7.039, 15.466], [0.128, 0.008, 14.699], [3.123, 4.348, 17.968], [9.145, 1.521, 23.382], [3.078, 8.188, 19.772], [0.114, 1.525, 21.991], [2.642, 5.016, 21.793], [1.227, 6.77, 22.274], [1.281, 3.014, 16.098], [6.862, 5.545, 17.903], [0.113, 5.02, 21.989], [5.53, 0.486, 11.007], [7.744, 5.914, 12.82], [3.344, 9.883, 12.943], [8.216, 9.352, 14.184], [9.581, 5.94, 14.215], [2.697, 6.796, 16.339], [8.372, 5.282, 19.513], [2.042, 8.232, 18.092], [1.338, 6.967, 20.19], [10.322, 9.295, 17.171], [1.326, 5.753, 15.081], [5.816, 0.558, 13.709], [4.78, 6.271, 16.175], [2.731, 8.858, 15.535], [1.302, 0.446, 12.965], [1.926, 3.894, 14.153], [1.367, 9.01, 11.648], [6.202, 4.486, 14.463], [5.223, 4.664, 18.95]]}, "structure_after_r2SCAN": {"cell_angstrom": [10.5, 10.5, 29.0], "elements": "O O O O O Si Si Si Si O Si Si O O O O O O O O Si Si O O Si Si O O O O Si O O Si Si O O Si O O Si Si Si Si O Si O O O O O O Si Si O O O Si O O O O O Si O O O O O Si O O Hf O Hf Hf Hf Hf O O O O O O O O O O O Hf O O O O O O O O O O O O O O Hf Hf Hf O O O O O Hf Hf Hf O O O O O Hf Hf Hf Hf Hf Hf O Hf O Hf Hf O O O O O Hf Hf O O Hf O O O O O O Ba Ho Ho Ho O O O O O O O Ho Ho O Ba Ho", "tags": "0110100111100100111001010110001111000011111110111000011100000000001110012211112111212112212221211212122112122121212112121221222211221111212221121111111111111111111", "positions_angstrom": [[1.5, 6.109, 8.528], [10.195, 1.98, 11.743], [9.771, 10.071, 11.908], [9.453, 1.032, 5.201], [10.192, 7.704, 13.023], [4.208, 8.184, 6.206], [9.647, 2.476, 5.996], [10.072, 8.379, 11.544], [2.876, 8.864, 11.652], [3.598, 9.273, 10.266], [7.963, 4.71, 9.459], [3.072, 6.487, 8.394], [7.533, 4.379, 7.897], [10.427, 4.387, 12.743], [8.498, 3.562, 5.582], [2.8, 2.696, 7.52], [2.171, 1.476, 9.819], [1.062, 3.801, 10.458], [5.837, 7.471, 11.558], [9.347, 2.106, 7.559], [7.524, 4.675, 6.311], [10.181, 3.626, 11.332], [7.769, 8.031, 7.639], [3.781, 3.406, 10.286], [6.704, 9.218, 7.669], [10.465, 6.57, 8.832], [8.324, 8.24, 11.478], [3.265, 4.152, 5.436], [8.193, 6.123, 5.926], [9.105, 8.671, 5.399], [2.337, 2.83, 10.721], [7.726, 1.172, 12.074], [9.037, 0.657, 9.707], [6.101, 1.237, 12.202], [9.963, 10.041, 5.712], [0.976, 9.902, 5.193], [5.645, 8.907, 6.484], [2.952, 1.328, 8.384], [5.594, 2.782, 12.183], [2.3, 2.487, 12.311], [7.396, 6.909, 11.454], [4.478, 6.643, 11.295], [9.083, 0.878, 11.266], [5.199, 3.828, 10.956], [9.548, 5.295, 9.04], [2.338, 2.895, 5.963], [8.914, 4.284, 15.552], [3.83, 6.536, 9.841], [7.47, 6.168, 10.045], [3.351, 7.867, 7.559], [0.69, 3.065, 5.831], [9.98, 10.101, 7.334], [4.397, 5.188, 6.074], [4.865, 10.134, 9.738], [5.92, 9.132, 9.086], [4.007, 2.066, 18.408], [5.934, 4.643, 5.871], [2.359, 10.478, 5.808], [3.961, 5.355, 7.642], [3.424, 9.337, 5.386], [2.252, 0.192, 7.44], [2.692, 1.472, 5.213], [4.458, 0.77, 8.648], [8.807, 7.499, 6.532], [10.143, 7.243, 7.396], [4.354, 6.725, 5.459], [10.397, 7.598, 10.12], [8.751, 3.709, 10.618], [6.402, 3.964, 9.981], [9.003, 0.622, 8.116], [7.481, 0.161, 7.686], [3.336, 7.396, 12.193], [3.675, 5.026, 23.048], [4.825, 3.275, 23.473], [7.314, 8.578, 19.4], [3.08, 2.364, 16.34], [-0.168, 8.824, 18.677], [1.225, 10.12, 15.976], [10.075, 3.284, 23.477], [1.15, 10.092, 19.815], [1.606, 1.082, 17.465], [1.424, 3.17, 19.794], [2.383, 3.282, 23.424], [9.059, 2.984, 18.47], [5.145, 5.026, 21.659], [6.578, 3.376, 19.776], [6.475, 6.745, 19.883], [5.144, 8.528, 21.657], [10.071, 10.284, 23.472], [4.237, 10.108, 14.55], [7.63, 10.282, 23.422], [7.672, 8.532, 21.465], [5.146, 1.529, 21.654], [8.878, 7.425, 18.863], [2.38, 10.279, 23.42], [6.862, 1.354, 17.685], [2.497, 0.956, 14.848], [2.424, 1.534, 21.465], [8.839, 10.127, 19.243], [2.422, 8.533, 21.46], [3.774, 3.56, 14.994], [4.822, 10.278, 23.47], [4.82, 6.776, 23.472], [4.756, 5.137, 11.9], [6.248, 7.322, 16.314], [1.01, 10.284, 21.947], [2.356, 1.29, 19.308], [7.673, 5.03, 21.467], [10.071, 6.781, 23.473], [5.601, 8.792, 15.105], [7.628, 6.785, 23.423], [6.365, 10.422, 19.868], [6.264, 3.278, 21.947], [5.247, 0.298, 18.04], [1.014, 3.285, 21.949], [6.076, 8.8, 17.807], [0.109, 5.162, 18.049], [7.675, 1.534, 21.466], [3.679, 10.087, 19.214], [7.632, 3.282, 23.424], [1.785, 5.072, 19.158], [3.673, 8.527, 23.045], [8.923, 8.531, 23.05], [10.12, 3.655, 16.83], [6.26, 6.778, 21.948], [8.926, 5.031, 23.051], [2.379, 6.783, 23.416], [3.678, 1.528, 23.048], [3.59, 6.469, 19.139], [7.874, 1.603, 19.292], [6.261, 10.28, 21.947], [-0.106, 8.533, 21.66], [4.477, 0.702, 16.269], [7.877, 7.071, 15.322], [0.046, 0.091, 14.528], [2.956, 4.399, 17.721], [8.927, 1.533, 23.052], [2.808, 8.266, 19.44], [-0.104, 1.537, 21.661], [2.424, 5.028, 21.463], [1.008, 6.782, 21.944], [1.193, 3.086, 15.75], [6.688, 5.498, 17.604], [-0.106, 5.032, 21.658], [5.496, 0.414, 10.992], [7.722, 5.938, 12.718], [3.296, 10.0, 12.736], [8.185, 9.456, 14.123], [9.508, 5.996, 14.074], [2.612, 6.85, 16.096], [8.196, 5.249, 19.152], [1.806, 8.341, 17.731], [1.098, 7.01, 19.85], [10.064, 9.346, 16.861], [1.22, 5.836, 14.912], [5.772, 0.638, 13.647], [4.658, 6.263, 15.871], [2.646, 8.847, 15.262], [1.259, 0.539, 12.824], [1.892, 4.054, 13.922], [1.296, 9.064, 11.58], [6.214, 4.415, 14.356], [5.045, 4.806, 18.72]]}, "notes_on_the_results": {"known_limit": "Where our DFT code holds a lanthanide's 4f shell in the core, it uses pslibrary's PAW files with an added f projector. That projector was set by agreement with VASP, so a repeat in VASP isn't wholly independent. "}, "run_times": ["melt and quench of 2 cells with the learned potential PET-MAD, 64 runs (163 atoms): 2,783 to 5,676 s each on 4 vCPUs (AMD EPYC, Intel Xeon).", "r²SCAN relaxation in our DFT code, 128 runs (163 atoms): 131 to 1,271 s each on 16 vCPUs (AMD EPYC, Intel Xeon).", "HSE06 single point in our DFT code, 4 runs (163 atoms): 660 to 1,453 s each on 16 vCPUs (Intel Xeon)."]}